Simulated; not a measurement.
{"formula": "Fr2NaYbI6", "space_group": "Fm-3m", "property": "band gap", "method": {"name": "HSE06, without phonons or spin–orbit coupling", "program": "dft", "known_error": "We have no test on such magnets, and in our tests on 44 magnetic insulators of 3d metals HSE06 missed the measured gap by 0.7 eV on average."}, "notes": ["Whether the gap is direct is judged in the zone of the magnetic cell, which is twice as large as the crystal's primitive cell and folds its bands.", "Spin–orbit coupling, which is left out, may narrow this gap.", "In our tests on 207 iodides, it took 0.2 eV off the gap in the median, and up to 0.5.", "HSE06 with spin–orbit coupling isn't set up here for magnets.", "The remaining notes are on the crystal's structure and ground state.", "Nearly all the compounds of Fr from which the hull is built are copies of like elements' compounds, so a missing competing phase is likelier than usual.", "r²SCAN binds trivalent Yb too weakly, by about 0.6 eV for each Yb atom beyond its usual error, and divalent YbCl₂ by 0.4, in our tests against measurement. It also puts Yb's filled 4f levels too high, which narrows the gap of a compound of divalent Yb or closes it.", "r²SCAN+rVV10 can give a metal moments that are too large, or that the real one lacks, and can choose the wrong order."], "caution": "The crystal's structure or ground state is in some doubt; see the notes after the results.", "values": {"band_gap_eV": 1.42, "gap_type": "indirect, but nearly direct", "least_direct_gap_eV": 1.44, "band_gap_with_spin_orbit_eV": null, "sizes_of_the_largest_moments_within_atomic_spheres_μB": {"Yb": 0.96}}, "structure": {"cell": {"a": 12.088}, "sites": [["Fr", "8c", 0.25, 0.25, 0.25], ["Na", "4a", 0, 0, 0], ["Yb", "4b", 0.5, 0.5, 0.5], ["I", "24e", 0.2535, 0, 0]], "relaxed_in": "r²SCAN+rVV10", "starting_structure": "a guess, made by putting other elements into another crystal's structure, with its cell estimated from like compounds, by learned potentials and a fit to DFT's volumes"}, "ground_state": {"method": "r²SCAN+rVV10", "program": "dft", "energy_above_hull_meV_per_atom": 5, "band_gap_eV": 0.0, "band_gap_with_spin_orbit_eV": 0.0, "magnetic_order": "antiferromagnetic", "kind_of_order_is_decided_in_this_method": false}, "notes_on_the_results": {"notes": ["The structure was relaxed as a metal's, since r²SCAN+rVV10 leaves it no gap.", "The remaining notes are on the crystal's structure and ground state.", "The magnetic order is undecided, since the lowest states are too close to rank with confidence. The spins lie 8.5 Å or more apart and hardly couple, so they would be paramagnetic at all but the lowest temperatures.", "A distortion to a lower symmetry strains the crystal by up to 1.2%, which is averaged out in the structure that is given.", "With an open 4f shell on Yb, the crystal may really have a gap: in our tests r²SCAN left none in NaYbS₂, to which HSE06 gave 2.2 eV."]}, "run_times": {"this_property": ["HSE06 single point with band energies, 2 runs (20 atoms, 4 k-points, bands at 3 k-points, spin-polarised): 9.7 to 11 min each on 32 vCPUs (Intel Xeon)."]}}